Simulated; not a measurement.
{"formula": "Ta2VS6", "space_group": "Cm", "property": "orbital make-up of the electronic states", "method": {"name": "r²SCAN+rVV10, with Löwdin's projections of the states", "program": "our DFT code", "known_error": "In our tests on 61 crystals, our DFT code and VASP agreed within 0.05 eV on a centre and 1 point on a share nine times in ten, but another choice of orbitals often changes a share by 10 to 60% of itself, and typically moves a centre by 0.1 eV, or by 0.3 for an early metal's d and 0.7 for a metal's p."}, "notes": ["Our DFT code projects the states on free atoms' orbitals, made orthogonal by Löwdin's method, and our own script averages over energy, so counts and shares are approximate.", "A shell's centre is the mean energy of the middle 80% of its filled states, over all its element's atoms, and its marks are the means around their 10% and 90% points. Its count includes its share of the bonds, so a formally empty shell has one too.", "Energies are from the valence-band top, and states are counted down to −17 eV. A shell may have gaps between its marks, so its centre is a mean and needn't be a level. Weight in a distant band can pull a mark far out, and the centre too.", "The shares of the highest filled and the lowest empty state are means over any states that are degenerate with them. Those within 0.3 eV can differ, since a flatter band nearby can outweigh that state.", "The rest of the states lies in shells that aren't named, such as most elements' outer s, or in no orbital, as between the atoms. Most metals' empty p shells aren't projected on, so their neighbours' counts and shares take in part of that weight.", "These states are calculated without spin–orbit coupling, which would split Ta 5d.", "The remaining notes are on the crystal's structure and ground state.", "Without a U, the gap in r²SCAN+rVV10 of a compound with moments on an open d shell can be several times too narrow.", "r²SCAN+rVV10 can choose the wrong magnetic order, or give one to a crystal that really has none."], "caution": "The crystal's structure or ground state is in some doubt; see the notes after the results.", "values": {"filled_shells": {"Ta 5d": {"electrons_per_atom": 3.7, "centre_eV": null, "lower_mark_eV": null, "upper_mark_eV": -0.6}, "V 3d": {"electrons_per_atom": 3.8, "centre_eV": -1.79, "lower_mark_eV": -5.6, "upper_mark_eV": -0.2}, "S 3p": {"electrons_per_atom": 4.4, "centre_eV": -2.9, "lower_mark_eV": -5.1, "upper_mark_eV": -1.0}}, "shares_within_0.3_eV_of_the_valence_band_top_percent": {"V 3d": 35, "Ta 5d": 32, "S 3p": 28, "the rest": 5}, "shares_within_0.3_eV_of_the_conduction_band_bottom_percent": {"Ta 5d": 56, "V 3d": 22, "S 3p": 17, "the rest": 6}, "shares_of_the_highest_filled_state_percent": {"V 3d": 40, "Ta 5d": 31, "S 3p": 23, "the rest": 5}, "shares_of_the_lowest_empty_state_percent": {"Ta 5d": 51, "V 3d": 26, "S 3p": 17, "the rest": 6}}, "structure": {"cell": {"a": 5.707, "b": 9.878, "c": 6.416, "beta": 107.26}, "sites": [["Ta", "4b", 0, 0.1667, 0], ["V", "2a", 0.5002, 0, 0.0005], ["S", "2a", 0.7457, 0, 0.7504], ["S", "2a", 0.9126, 0, 0.2508], ["S", "4b", 0.2524, 0.1644, 0.7503], ["S", "4b", 0.4193, 0.1645, 0.2506]], "relaxed_in": "r²SCAN+rVV10", "starting_structure": "a calculated one, made by putting other elements into a structure from the Materials Project or the Crystallography Open Database and relaxing it with the learned potential PET-OMat"}, "ground_state": {"method": "r²SCAN+rVV10", "program": "our DFT code", "energy_above_hull_meV_per_atom": 17, "magnetic_order": "antiferromagnetic"}, "notes_on_the_results": {"notes": ["Part of Ta 5d lies far down, among the s bands, which pull its lower mark down to −10.0 eV, and can pull its centre too, which comes out at −3.52 eV, so neither is given as a value.", "The remaining notes are on the crystal's structure and ground state.", "The crystal lies 17 meV per atom above another structure of this formula, one from Alexandria in space group C2/m.", "A non-collinear magnetic order, of which none was calculated, is likely to be lower."]}, "run_times": {"this_property": ["Our DFT code, r²SCAN+rVV10 single point with density of states (36 atoms, 45 k-points, 270-point k-mesh for the density of states, spin-polarised): 6.5 min on 16 vCPUs (AMD EPYC)."]}}